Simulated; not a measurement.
{"formula": "Ba3Ti2O7", "space_group": "Fmm2", "property": "vacancy", "of": {"defect": "Ba vacancy", "site": ["Ba", "8c", 0, 0.1835, 0.0014], "charge": 0}, "method": {"name": "r²SCAN supercell, relaxed in a fixed cell", "program": "dft", "known_error": "In 25 pure metals the vacancy's energy was 0.3 eV from the measured one on average and up to 1.1 eV off, and five vacancies other than O's in compounds with a gap were 0.2 to 1.1 eV too low; no alloy or metallic compound was checked, and of magnetic compounds only two oxides, whose O vacancies were 0.3 and 0.9 eV too high."}, "notes": ["It is in a supercell of 108 atoms that repeats every 12.1 Å.", "In the compound the chemical potential of Ba is at most its element's, and wherever it is lower, the vacancy costs less by as much.", "Only the neutral defect was calculated, though in a crystal with a gap a charged one may cost less.", "An element's sites are numbered in the order in which the structure lists them.", "The remaining notes are on the crystal's structure and ground state.", "The gap in r²SCAN is typically 20 to 30% too narrow, by our tests."], "caution": "Some of these results are doubtful; see the notes after them.", "structure": {"cell": {"a": 5.697, "b": 21.234, "c": 5.714}, "sites": [["Ba", "4a", 0, 0, 0], ["Ba", "8c", 0, 0.1835, 0.0014], ["Ti", "8c", 0, 0.095, 0.4882], ["O", "4a", 0, 0, 0.5147], ["O", "8c", 0, 0.1861, 0.5142], ["O", "16e", 0.245, 0.0945, 0.2659]], "relaxed_in": "r²SCAN", "starting_structure": "a calculated one from the Materials Project"}, "values": {"formation_energy_with_its_atom_put_in_its_element_eV": 8.68, "the_same_with_no_atom_moved_eV": 9.67, "element_as": "bcc Ba (space group Im-3m)", "change_of_net_moment_muB": 2.0}, "ground_state": {"method": "r²SCAN", "program": "dft", "energy_above_hull_meV_per_atom": 5, "magnetic_order": "none"}, "notes_on_the_results": {"notes": ["Of the sites that DFT relaxed, the cheapest is Ba2.", "Relaxing moves the nearest atoms: 9 O by 0.03 to 0.17 Å outwards.", "The crystal's gap in r²SCAN is 2.77 eV, and the vacancy leaves 2.0 holes in the valence band or near it.", "Many real oxides, nitrides and halides trap a hole on one or two anions beside a cation's vacancy, and a functional without exact exchange tends to spread it. So such a vacancy's empty levels may lie much deeper in the gap, and nothing here shows that it is a shallow acceptor.", "A learned potential (PET-OMat) gave DFT its first guess, and found no other low minimum by pushing the atoms around this vacancy. Four further starting structures for DFT, on one of the sites, had a new bond between two of the vacancy's anions. Those gave no clearly lower form. Also relaxed: Ba2 from a starting structure with bonded anions, 0.04 eV higher (its largest move is O's 1.35 Å and its shortest new contact is O–O at 1.48 Å); Ba2 from a starting structure with bonded anions, 0.21 eV higher (its largest move is O's 1.19 Å and its shortest new contact is O–O at 1.49 Å); Ba2 from a starting structure with bonded anions, 0.70 eV higher (its largest move is O's 0.68 Å and its shortest new contact is O–O at 1.50 Å). A further site was relaxed only with that potential, which puts Ba1 higher, though it can misrank them."]}, "run_times": {"this_property": ["The learned potential PET-OMat, relaxations of a supercell with a vacancy (107 atoms, 2 defect positions): 72 s on 16 vCPUs (AMD EPYC).", "r²SCAN relaxation in a fixed cell, 7 runs (9 k-points): from 68 s (107 atoms, 5 steps) to 3.1 min (107 atoms, spin-polarised, 5 steps) on 16 vCPUs (AMD EPYC), summing to 14 min.", "r²SCAN single point, 15 runs (107 atoms): from 74 s (9 k-points, spin-polarised) to 3.2 min (16 k-points, spin-polarised) on 16 vCPUs (AMD EPYC), summing to 29 min.", "r²SCAN single point, 2 runs (12 atoms): 13 s (81 k-points) and 18 s (144 k-points) on 4 vCPUs (AMD EPYC).", "Together these used 12 vCPU-hours.", "Its runs, timed or not, include those on the perfect crystal, but not any shared ones behind its element's energy."]}}